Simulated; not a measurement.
{"formula": "CaRhGa3", "space_group": "I4mm", "property": "orbital make-up of the electronic states", "method": {"name": "r²SCAN, with Löwdin's projections of the states", "program": "our DFT code", "known_error": "In our tests on 61 crystals, our DFT code and VASP agreed within 0.05 eV on a centre and 1 point on a share nine times in ten, but another choice of orbitals often changes a share by 10 to 60% of itself, and typically moves a centre by 0.1 eV, or by 0.3 for an early metal's d and 0.7 for a metal's p."}, "notes": ["Our DFT code projects the states on free atoms' orbitals, made orthogonal by Löwdin's method, and our own script averages over energy, so counts and shares are approximate.", "A shell's centre is the mean energy of the middle 80% of its filled states, over all its element's atoms, and its marks are the means around their 10% and 90% points. Its count includes its share of the bonds, so a formally empty shell has one too.", "Energies are from the Fermi level, and states are counted down to −12 eV, or −17 for Ga 4s and Ga 4p. A shell may have gaps between its marks, so its centre is a mean and needn't be a level. Weight in a distant band can pull a mark far out, and the centre too.", "Densities of states are of both spins, and are converged to about 5%, except beside narrow peaks and in dips. Those at the Fermi level are averaged over about 0.1 eV, so beside a steep edge they take in its tail.", "The rest of the states lies in shells that aren't named, such as most elements' outer s, or in no orbital, as between the atoms. Most metals' empty p shells aren't projected on, so their neighbours' counts and shares take in part of that weight.", "The empty d shell of Ca is projected on for the shares, and not for the counts.", "The d shell of Ca is wide enough to take in part of the neighbours' states, so its weight at the Fermi level can be too high."], "structure": {"cell": {"a": 4.227, "c": 10.659}, "sites": [["Ca", "2a", 0, 0, 0], ["Rh", "2a", 0, 0, 0.3716], ["Ga", "2a", 0, 0, 0.5985], ["Ga", "4b", 0, 0.5, 0.2523]], "relaxed_in": "r²SCAN", "starting_structure": "a calculated one from the Alexandria database"}, "values": {"filled_shells": {"Rh 4d": {"electrons_per_atom": 8.5, "centre_eV": -2.49, "lower_mark_eV": -4.1, "upper_mark_eV": -1.1}, "Ga 4s": {"electrons_per_atom": 1.2, "centre_eV": -6.41, "lower_mark_eV": -9.5, "upper_mark_eV": -2.4}, "Ga 4p": {"electrons_per_atom": 2.2, "centre_eV": -3.16, "lower_mark_eV": -7.7, "upper_mark_eV": -0.5}}, "states_at_the_fermi_level_per_eV_per_atom": 0.51, "mean_states_per_eV_per_atom_in_ranges_from_the_fermi_level": {"−1.5 to 0 eV": 0.52, "−0.3 to 0 eV": 0.46, "0 to 0.3 eV": 0.46, "0 to 1.5 eV": 0.4}, "shares_at_the_fermi_level_percent": {"Ga 4p": 49, "Rh 4d": 25, "Ca 3d": 15, "Ga 4s": 6, "the rest": 5}, "states_at_the_fermi_level_per_eV_per_atom_of_its_element": {"Ca 3d": 0.38, "Rh 4d": 0.66, "Ga 4s": 0.051, "Ga 4p": 0.42}}, "ground_state": {"method": "r²SCAN", "program": "our DFT code", "energy_above_hull_meV_per_atom": 76, "magnetic_order": "none"}, "notes_on_the_results": {"notes": ["Within 1.5 eV of the Fermi level the density of states, per eV and atom and averaged over about 0.1 eV, is highest (0.70) at −1.15 eV. Within 1.5 eV of the Fermi level it is lowest (0.34) at the upper end of that range."]}, "run_times": {"this_property": ["Our DFT code, r²SCAN single point with density of states, 2 runs (5 atoms, 9×9×9 k-mesh, 17×17×17 k-mesh for the density of states): 37 to 39 s each on 4 vCPUs (AMD EPYC).", "Of these, the runs added for the analysis of the shells (methods run: r²SCAN) used 2.6 vCPU-minutes.", "Of these, the runs added for the analysis of the Fermi level (methods run: r²SCAN) used 2.5 vCPU-minutes.", "A calculation may also rest on runs that weren't added for it."]}}